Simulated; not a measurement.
{"formula": "ZrFe4Al8", "space_group": "I4/mmm", "property": "Bader charges", "method": {"name": "r²SCAN, with Bader's analysis of the density", "program": "our DFT code", "known_error": "In our tests on over 100 crystals, our DFT code's and VASP's mean charges of an element differed by 0.01 e in the median, and by about 0.3 e at most, in perchlorates, where our DFT code's match a calculation with all the electrons."}, "notes": ["Sites are numbered by element in the order of the structure's list, and are given only where an element's atoms differ by 0.05 e or more.", "A Bader charge is not an oxidation state: in a salt it's usually smaller, and in an alloy it also counts how the atoms share the space.", "Our own script averages the atoms' charges, and gives any maximum of the density on a bond between two like atoms of a non-metal or metalloid to those atoms.", "Electrons between the atoms, as in an electride, count as an atom's unless the density has a maximum there.", "The remaining notes are on the crystal's structure and ground state.", "r²SCAN can give a metal moments that are too large, or that the real one lacks, and can choose the wrong order."], "structure": {"cell": {"a": 8.604, "c": 4.952}, "sites": [["Zr", "2a", 0, 0, 0], ["Fe", "8f", 0.25, 0.25, 0.25], ["Al", "8i", 0.338, 0, 0], ["Al", "8j", 0.2837, 0.5, 0]], "relaxed_in": "r²SCAN", "starting_structure": "a calculated one from the Materials Project"}, "values": {"mean_charges_e": {"Zr": 1.38, "Fe": -2.36, "Al": 1.01}, "charges_of_unlike_sites_e": {"Al1": 0.77, "Al2": 1.25}, "mean_basin_volumes_Å3": {"Zr": 15.3, "Fe": 21.3, "Al": 10.4}}, "ground_state": {"method": "r²SCAN", "program": "our DFT code", "energy_above_hull_meV_per_atom": 0, "magnetic_order": "ferromagnetic"}, "run_times": {"this_property": ["Our DFT code, r²SCAN single point with Bader charges (13 atoms, 640 k-points, spin-polarised): 40 s on 16 vCPUs (Intel Xeon)."]}}